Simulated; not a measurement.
{"formula": "La5Nb2O12", "space_group": "C2/m", "property": "relaxed structure and formation energy", "method": {"name": "r²SCAN", "program": "dft", "known_error": "On oxides and halides in our tests, it missed measured formation enthalpies by 0.07 eV per atom and volumes by 1% on average. Its competing phases and elements may have used one too. Put on one zero, their energies agreed within 0.13 meV per atom in nine of ten, but about one magnetic run in fifty ended in another state."}, "notes": ["A learned potential took the relaxation's first steps, and DFT finished it. No distortion of lower symmetry was looked for, except any that an order of spins or orbitals brings, so the crystal may be unstable against one.", "The hull is built from a list of measured and predicted phases of these elements, in the same method. Most of those were relaxed by a learned potential and then loosely by DFT, which in a few left the potential's cell as it was.", "In our tests the cohesive energies of 22 transition metals missed by 0.4 eV per atom on average, and a compound carries its elements' errors in proportion.", "A label such as La1 counts that element's sites, in the structure's order.", "The formation energy is relative to double hcp La, bcc Nb and O₂ molecules.", "Our list of phases has no other structure of this formula, so none was compared.", "Its gap is called direct or indirect in the zone of the magnetic cell, which is twice as large as the crystal's primitive cell and folds its bands.", "r²SCAN can choose the wrong magnetic order, or give one to a crystal that really has none."], "caution": "Some of these results are doubtful; see the notes after them.", "structure": {"cell": {"a": 12.962, "b": 6.118, "c": 7.857, "beta": 107.49}, "sites": [["La", "2a", 0, 0, 0], ["La", "4i", 0.3078, 0, 0.1408], ["La", "4i", 0.3085, 0, 0.6691], ["Nb", "4h", 0, 0.2334, 0.5], ["O", "4i", 0.0016, 0, 0.6853], ["O", "4i", 0.4989, 0, 0.6723], ["O", "8j", 0.1561, 0.2496, 0.0789], ["O", "8j", 0.1577, 0.261, 0.5776]], "relaxed_in": "r²SCAN", "before_relaxation": {"source": "a calculated one from the Alexandria database", "space_group": "C2/m", "cell": {"a": 13.012, "b": 6.161, "c": 7.896, "beta": 107.56}, "sites": [["La", "2a", 0, 0, 0], ["La", "4i", 0.3071, 0, 0.1405], ["La", "4i", 0.309, 0, 0.67], ["Nb", "4h", 0, 0.2326, 0.5], ["O", "4i", 0.0013, 0, 0.6882], ["O", "4i", 0.4989, 0, 0.6736], ["O", "8j", 0.1561, 0.2498, 0.0784], ["O", "8j", 0.1595, 0.2613, 0.5789]]}}, "values": {"formation_energy_eV_per_atom": -3.519, "energy_above_hull_meV_per_atom": 13, "cohesive_energy_eV_per_atom": 7.03, "band_gap_eV": 1.0, "gap_is_direct": false, "least_direct_gap_eV": 1.02, "density_g_per_cm3": 5.99, "volume_Å3_per_atom": 15.64, "magnetic_order": "antiferromagnetic", "kind_of_order_is_decided_in_this_method": true, "net_moment_μB_per_formula_unit": 0.0, "dimensions_of_bonding": 3, "is_polar": false, "nearest_neighbours_Å": {"Nb–O": 1.96, "La–O": 2.42}, "neighbours": {"La1": "6 O (4 at 2.46 and 2 at 2.48 Å) [LaO₆ octahedron, angles 77 to 103°]", "La2 and La3": "7 O at 2.42 to 2.58 Å", "Nb": "6 O (2 at 1.96, 2 at 2.03 and 2 at 2.12 Å) [NbO₆ octahedron, angles 80 to 95°]", "O1": "2 Nb at 2.03 Å (89° apart) and 1 La at 2.48 Å", "O2": "2 Nb at 2.12 Å (100° apart) and 2 La at 2.46 and 2.49 Å", "O3": "4 La (1 at 2.42, 1 at 2.44 and 2 at 2.46 Å)", "O4": "1 Nb at 1.96 Å and 3 La (1 at 2.46, 1 at 2.57 and 1 at 2.58 Å)"}, "shortest_distances_of_other_pairs_Å": {"Nb–Nb": 2.86, "La–Nb": 3.55, "La–La": 3.71}, "lowest_mixture_of_other_formulas": [{"formula": "La3NbO7", "space_group": "Pnma", "share_of_atoms": 0.947, "formation_energy_eV_per_atom": -3.578, "structure_is_from": "the Materials Project"}, {"formula": "LaNb3O6", "space_group": "P-62m", "share_of_atoms": 0.048, "formation_energy_eV_per_atom": -2.992, "structure_is_from": "our own calculations"}, {"formula": "Nb", "share_of_atoms": 0.005}], "energy_above_that_mixture_meV_per_atom": 13}, "notes_on_the_results": {"notes": ["Through its 6 O, La1 shares edges with 2 La, and corners with 8 La (La–O–La 122°) and 4 Nb. Through its 7 O, La2 shares edges with 7 La and 2 Nb, and corners with 3 La. Through its 7 O, La3 shares edges with 6 La and 2 Nb, and corners with 3 La and 2 Nb. Through its 6 O, Nb shares edges with 4 La and 2 Nb, and corners with 4 La.", "The relaxed crystal is itself among the listed phases, one from Alexandria.", "Where a spin is spread over several atoms, as here, the gap in r²SCAN was typically about half of HSE06's in our tests."]}, "run_times": {"relaxation_and_ground_state": ["The learned potential PET-MAD, first guess at the structure, which DFT may not use (19 atoms): 16 s on 4 vCPUs (AMD EPYC).", "r²SCAN single point, 2 runs (19 atoms): 9 s (72 k-points, light settings) and 15 s (36 k-points, spin-polarised) on 4 vCPUs (AMD EPYC).", "r²SCAN single point, 21 runs: from 7 s (19 atoms, 72 k-points, spin-polarised, light settings) to 61 s (38 atoms, 108 k-points, spin-polarised) on 16 vCPUs (AMD EPYC), summing to 6.7 min.", "r²SCAN relaxation, 4 runs: from 10 s (19 atoms, 72 k-points, 7 steps) to 32 s (38 atoms, 18 k-points, spin-polarised, 7 steps) on 16 vCPUs (AMD EPYC), summing to 83 s.", "r²SCAN single point with band energies, 2 runs (38 atoms, 108 k-points, spin-polarised): 2.1 min (bands at 85 k-points) and 2.2 min (bands at 82 k-points) on 16 vCPUs (AMD EPYC).", "Together these used 3.3 vCPU-hours."]}}